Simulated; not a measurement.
{"material": "amorphous Ga₀.₉Dy₀.₁O₁.₅ on SiGe₃", "family": "amorphous insulators on silicon, germanium and other cubic channels", "design": {"channel": "SiGe3", "host": "Ga", "guest": "Dy", "share": 0.1, "nitrogen": 0}, "what": "one periodic stack of amorphous Ga₀.₉Dy₀.₁O₁.₅ and SiGe₃(001), with two interfaces", "formula": "Dy6Ga52Ge64O103Si24", "method": "A stack is periodic, with two abrupt interfaces on SiGe₃(001), and has no native oxide, interlayer, hydrogen or fixed charge. The insulator has just enough extra anions to take the electrons of the faces' cut bonds. The channel is an unstrained, ordered cell of eight atoms, and not a random alloy. The insulator was melted and quenched between the faces by the learned potential PET-MAD, with every mass set to 25 u, under restraints that keep the channel whole, its back bonds free of anions, the anions apart and the film unpolarised. Then r²SCAN relaxed it for up to about eight steps at one k-point, with the channel's inner planes held, and lined up the two sides by the potentials at their atoms. The insulator's edges are medians over 6 cells of the glass alone, which PET-MAD quenched and r²SCAN relaxed. They are from PBE0 with 1/ε∞ of exact exchange, in one snapshot of PET-MAD's zero-point and 300 K vibrations. The channel's edges are HSE06's at r²SCAN's lattice, with the valence edge raised as spin–orbit coupling raises r²SCAN's. The code is our DFT code, but for the channel's lattice and spin–orbit shift and the glass's ε∞, which are VASP's.", "check_against_measurements": {"summary": "This method failed its check, against internal photoemission from one group on 12 channels and photoemission from seven groups on silicon. Between channels, a change in the insulator's conduction edge over the channel's valence edge was 0.68 eV off (root mean square), where 0.5 was allowed and predicting no change gives 0.70. A change of insulator was 0.69 eV off for electrons, against 0.64, and 0.87 for holes, against 0.92. Without silica, both were about twice as far off as predicting no change. Against internal photoemission, the conduction edges of insulators other than silica lay 0.5 eV too low on silicon, on average, and 0.5 eV too high on germanium. Barriers for holes were 0.7 eV too high on average, and Al₂O₃'s and HfO₂'s on silicon 0.9 to 2.3 eV too high. Nine of the alloy channels weren't compared, SiGe among them. The channel's gap, which the barrier for electrons subtracts, is unchecked, as are the density, the permittivity and the bonds.", "properties": {}}, "known_limit": "Where our DFT code holds a lanthanide's 4f shell in the core, it uses pslibrary's PAW files with an added f projector. That projector was set by agreement with VASP, so a repeat in VASP isn't wholly independent.", "caveats": ["The potential feels no long-range field, and it sets where the ions near the interface end up, and so the interface's dipole. Melting eight pairs again in r²SCAN moved their mean barriers by up to 0.7 eV, and the standard errors leave that out.", "A stack has a gap if r²SCAN gives it over 0.3 eV at its one k-point. The others are averaged in, and the mean is unsound if they are the majority.", "The learned potential treated Dy as Y. DFT has Dy with its 4f shell in the core, so the edges leave out any 4f levels.", "By our own rule, a cell is partly crystallised if its cations' strongest Bragg peak is over half a perfect crystal's. Glassy ones have 0.15 to 0.4 of it, and some lie between.", "The hybrid's gaps of these glasses can miss those of real films by about 2 eV either way. Silica's is 9.9 eV against a measured 8.9 (Afanas'ev and Stesmans, 2000)."], "this_stack": {"electron_barrier_ev": 0.474, "hole_barrier_ev": 3.595, "r2scan_gap_at_one_k_point_ev": 1.029}, "mean_of_all_stacks": {"electron_barrier_ev": 0.419, "hole_barrier_ev": 3.65, "percent_with_a_gap": 100.0}, "partly_crystallised": false, "strongest_bragg_peak_of_the_cations": 0.18, "mean_atom_of_the_channel_faces": {"bonds_to_insulator_anions": 2.0, "bonds_to_insulator_cations": 0.0, "bonds_along_the_face": 0.0, "share_with_under_four_bonds": 0.062}, "largest_force_left_ev_angstrom": 0.181, "quench_ps": 14.4, "structure_from_learned_potential": {"lattice_angstrom": [[11.229, 0.0, 0.0], [0.0, 11.229, 0.0], [0.0, 0.0, 33.004]], "sites_fractional": [["Ge", 0.0389, 0.0228, 0.427], ["Ge", 0.2242, 0.2571, 0.4267], ["Ge", 0.982, 0.4886, 0.4151], ["Ge", 0.3065, 0.7746, 0.4298], ["Ge", 0.5127, 0.0031, 0.4303], ["Ge", 0.7807, 0.2664, 0.4198], ["Ge", 0.5181, 0.5132, 0.4184], ["Ge", 0.7203, 0.7409, 0.433], ["Ge", 0.3804, 0.1353, 0.3888], ["Ge", 0.3768, 0.628, 0.3791], ["Ge", 0.8873, 0.1159, 0.3817], ["Ge", 0.8625, 0.6391, 0.3841], ["Si", 0.1229, 0.377, 0.3766], ["Si", 0.1468, 0.8771, 0.3876], ["Si", 0.636, 0.3764, 0.38], ["Si", 0.6332, 0.8834, 0.3843], ["Si", 0.2572, 0.0049, 0.3435], ["Si", 0.2501, 0.5021, 0.3394], ["Si", 0.7531, 0.9999, 0.3412], ["Si", 0.7525, 0.5057, 0.34], ["Ge", 0.0008, 0.2482, 0.3382], ["Ge", 0.0071, 0.7582, 0.3443], ["Ge", 0.5019, 0.2533, 0.3418], ["Ge", 0.5077, 0.758, 0.3405], ["Ge", 0.1264, 0.1236, 0.2977], ["Ge", 0.3736, 0.3764, 0.2977], ["Ge", 0.1264, 0.6236, 0.2977], ["Ge", 0.3736, 0.8764, 0.2977], ["Ge", 0.6264, 0.1236, 0.2977], ["Ge", 0.8736, 0.3764, 0.2977], ["Ge", 0.6264, 0.6236, 0.2977], ["Ge", 0.8736, 0.8764, 0.2977], ["Ge", 0.0014, 0.9986, 0.2542], ["Ge", 0.2486, 0.2514, 0.2542], ["Ge", 0.0014, 0.4986, 0.2542], ["Ge", 0.2486, 0.7514, 0.2542], ["Ge", 0.5014, 0.9986, 0.2542], ["Ge", 0.7486, 0.2514, 0.2542], ["Ge", 0.5014, 0.4986, 0.2542], ["Ge", 0.7486, 0.7514, 0.2542], ["Ge", 0.3736, 0.1236, 0.2117], ["Ge", 0.3736, 0.6236, 0.2117], ["Ge", 0.8736, 0.1236, 0.2117], ["Ge", 0.8736, 0.6236, 0.2117], ["Si", 0.1264, 0.3764, 0.2117], ["Si", 0.1264, 0.8764, 0.2117], ["Si", 0.6264, 0.3764, 0.2117], ["Si", 0.6264, 0.8764, 0.2117], ["Si", 0.2486, 0.9986, 0.1701], ["Si", 0.2486, 0.4986, 0.1701], ["Si", 0.7486, 0.9986, 0.1701], ["Si", 0.7486, 0.4986, 0.1701], ["Ge", 0.0014, 0.2514, 0.1701], ["Ge", 0.0014, 0.7514, 0.1701], ["Ge", 0.5014, 0.2514, 0.1701], ["Ge", 0.5014, 0.7514, 0.1701], ["Ge", 0.1264, 0.1236, 0.1276], ["Ge", 0.3736, 0.3764, 0.1276], ["Ge", 0.1264, 0.6236, 0.1276], ["Ge", 0.3736, 0.8764, 0.1276], ["Ge", 0.6264, 0.1236, 0.1276], ["Ge", 0.8736, 0.3764, 0.1276], ["Ge", 0.6264, 0.6236, 0.1276], ["Ge", 0.8736, 0.8764, 0.1276], ["Ge", 0.9997, 0.0034, 0.0828], ["Ge", 0.2547, 0.2436, 0.0853], ["Ge", 0.0042, 0.4993, 0.0849], ["Ge", 0.2513, 0.7452, 0.0859], ["Ge", 0.5068, 0.9991, 0.082], ["Ge", 0.7499, 0.2483, 0.0802], ["Ge", 0.5107, 0.4972, 0.0815], ["Ge", 0.7487, 0.753, 0.0825], ["Ge", 0.3733, 0.1191, 0.0402], ["Ge", 0.371, 0.6174, 0.0427], ["Ge", 0.876, 0.122, 0.0347], ["Ge", 0.8517, 0.5945, 0.0419], ["Si", 0.1416, 0.378, 0.0465], ["Si", 0.1326, 0.8734, 0.0454], ["Si", 0.6379, 0.3783, 0.034], ["Si", 0.6308, 0.8796, 0.0367], ["Si", 0.2603, 0.9783, 0.0008], ["Si", 0.2743, 0.4707, 0.0004], ["Si", 0.7879, 0.9609, 0.9922], ["Si", 0.7735, 0.432, 0.9772], ["Ge", 0.0021, 0.2838, 0.0024], ["Ge", 0.9787, 0.752, 0.0177], ["Ge", 0.4835, 0.2647, 0.9985], ["Ge", 0.4641, 0.7744, 0.0032], ["O", 0.8831, 0.3793, 0.4391], ["O", 0.008, 0.4921, 0.8962], ["O", 0.7634, 0.9879, 0.9447], ["Ga", 0.817, 0.9402, 0.816], ["Ga", 0.3857, 0.0445, 0.8922], ["O", 0.7358, 0.406, 0.7419], ["O", 0.0293, 0.0035, 0.6993], ["O", 0.2461, 0.1932, 0.7208], ["Ga", 0.1568, 0.0954, 0.6773], ["O", 0.3688, 0.5716, 0.6176], ["Ga", 0.4614, 0.2172, 0.567], ["Ga", 0.9487, 0.9692, 0.5219], ["O", 0.5995, 0.6839, 0.6564], ["O", 0.5205, 0.8616, 0.7185], ["Ga", 0.907, 0.6938, 0.7618], ["O", 0.5979, 0.6393, 0.4368], ["Ga", 0.365, 0.3368, 0.8865], ["Ga", 0.0251, 0.7226, 0.5906], ["O", 0.3239, 0.1897, 0.9114], ["Dy", 0.2741, 0.1637, 0.7901], ["O", 0.3654, 0.2838, 0.8328], ["O", 0.5396, 0.853, 0.7935], ["O", 0.5867, 0.6154, 0.5239], ["Ga", 0.8761, 0.1695, 0.5848], ["O", 0.9634, 0.3081, 0.5937], ["O", 0.0805, 0.1632, 0.8828], ["O", 0.8699, 0.7818, 0.8079], ["O", 0.5289, 0.848, 0.5427], ["Ga", 0.8356, 0.8997, 0.5902], ["Ga", 0.5287, 0.8288, 0.6637], ["O", 0.7281, 0.0206, 0.7113], ["O", 0.3015, 0.005, 0.6827], ["O", 0.5366, 0.3494, 0.5347], ["O", 0.3234, 0.6938, 0.778], ["O", 0.393, 0.3896, 0.7512], ["Ga", 0.5506, 0.9139, 0.8446], ["Ga", 0.6287, 0.1619, 0.8314], ["Ga", 0.2001, 0.6676, 0.7344], ["O", 0.9814, 0.9526, 0.4694], ["Ga", 0.5888, 0.9838, 0.7534], ["O", 0.9101, 0.2243, 0.7143], ["O", 0.9184, 0.9831, 0.8631], ["Ga", 0.5261, 0.5591, 0.628], ["Ga", 0.43, 0.5052, 0.7119], ["O", 0.5448, 0.194, 0.9546], ["Ga", 0.3947, 0.1132, 0.7085], ["O", 0.7798, 0.2154, 0.5431], ["O", 0.7581, 0.2177, 0.4702], ["O", 0.4427, 0.2979, 0.6165], ["O", 0.7266, 0.2061, 0.8737], ["O", 0.1257, 0.145, 0.4457], ["O", 0.1819, 0.6858, 0.5991], ["O", 0.7473, 0.7799, 0.4827], ["O", 0.0594, 0.2718, 0.9513], ["Ga", 0.6861, 0.0981, 0.5153], ["O", 0.93, 0.5551, 0.7925], ["Ga", 0.7453, 0.6252, 0.9075], ["O", 0.7164, 0.2443, 0.6539], ["O", 0.8526, 0.7442, 0.9009], ["O", 0.7058, 0.9082, 0.8587], ["O", 0.1529, 0.5686, 0.8269], ["O", 0.6913, 0.0493, 0.7949], ["Ga", 0.3126, 0.6019, 0.8284], ["O", 0.3845, 0.8176, 0.6357], ["O", 0.5795, 0.107, 0.5598], ["Ga", 0.0726, 0.4508, 0.7965], ["O", 0.7432, 0.5062, 0.8638], ["Ga", 0.3848, 0.3737, 0.5079], ["Ga", 0.4385, 0.6186, 0.4997], ["Ga", 0.5596, 0.2976, 0.6562], ["O", 0.4907, 0.0751, 0.8479], ["O", 0.8201, 0.0464, 0.619], ["Ga", 0.1568, 0.5397, 0.9142], ["Ga", 0.6867, 0.0737, 0.6589], ["O", 0.3254, 0.2426, 0.5367], ["O", 0.4898, 0.6944, 0.9585], ["O", 0.1915, 0.5353, 0.968], ["Dy", 0.1392, 0.2246, 0.5673], ["O", 0.5961, 0.9513, 0.6329], ["Ga", 0.4649, 0.7423, 0.9082], ["Ga", 0.4642, 0.3737, 0.7999], ["O", 0.1896, 0.1986, 0.6356], ["O", 0.5927, 0.6621, 0.886], ["O", 0.4503, 0.0835, 0.7597], ["Ga", 0.5191, 0.9632, 0.5793], ["Ga", 0.0593, 0.8966, 0.7854], ["Ga", 0.5749, 0.5084, 0.8661], ["O", 0.5541, 0.5962, 0.7416], ["Ga", 0.166, 0.162, 0.9305], ["O", 0.7852, 0.9725, 0.5349], ["O", 0.5264, 0.1548, 0.6808], ["O", 0.8908, 0.8582, 0.9907], ["O", 0.9565, 0.3469, 0.8269], ["Ga", 0.9539, 0.4538, 0.5662], ["O", 0.7933, 0.4831, 0.6728], ["Ga", 0.2382, 0.5447, 0.5745], ["Ga", 0.8871, 0.0678, 0.7255], ["O", 0.1267, 0.7017, 0.9047], ["Ga", 0.6652, 0.7677, 0.5322], ["O", 0.3173, 0.7012, 0.4762], ["O", 0.3491, 0.6471, 0.7017], ["Dy", 0.7924, 0.4106, 0.8047], ["Ga", 0.2837, 0.6885, 0.6481], ["Ga", 0.2245, 0.3698, 0.7321], ["Ga", 0.6481, 0.4702, 0.5455], ["Ga", 0.8155, 0.9061, 0.9005], ["O", 0.5428, 0.452, 0.6743], ["Dy", 0.9396, 0.3125, 0.8919], ["O", 0.6117, 0.3124, 0.8091], ["O", 0.9355, 0.5864, 0.5973], ["O", 0.2364, 0.9702, 0.8835], ["O", 0.369, 0.3731, 0.9815], ["O", 0.181, 0.0427, 0.9668], ["Ga", 0.7025, 0.5526, 0.7175], ["Ga", 0.286, 0.3346, 0.6365], ["Ga", 0.0562, 0.8649, 0.6668], ["O", 0.0629, 0.7631, 0.7536], ["Ga", 0.082, 0.0178, 0.857], ["O", 0.1558, 0.7406, 0.682], ["Ga", 0.8556, 0.3114, 0.504], ["O", 0.0194, 0.3183, 0.5118], ["Ga", 0.6398, 0.2642, 0.917], ["O", 0.0929, 0.5248, 0.5411], ["O", 0.3401, 0.5207, 0.5312], ["O", 0.9087, 0.413, 0.994], ["Ga", 0.2997, 0.9583, 0.6281], ["O", 0.7723, 0.333, 0.9401], ["O", 0.5278, 0.3759, 0.8953], ["O", 0.9335, 0.8014, 0.6355], ["O", 0.2948, 0.4148, 0.6835], ["O", 0.2901, 0.4786, 0.8882], ["O", 0.1453, 0.0296, 0.8037], ["O", 0.7429, 0.7669, 0.5825], ["O", 0.7438, 0.5592, 0.9571], ["O", 0.1377, 0.9591, 0.6299], ["O", 0.4773, 0.9038, 0.8967], ["O", 0.0933, 0.8337, 0.8385], ["O", 0.1596, 0.317, 0.7809], ["Dy", 0.7905, 0.6442, 0.6361], ["O", 0.9713, 0.8441, 0.5583], ["O", 0.3521, 0.7236, 0.8662], ["O", 0.8049, 0.6829, 0.7198], ["Ga", 0.1131, 0.4447, 0.493], ["O", 0.46, 0.4728, 0.4664], ["O", 0.8117, 0.4531, 0.5307], ["Ga", 0.4734, 0.7384, 0.7561], ["O", 0.3767, 0.0417, 0.5897], ["O", 0.4635, 0.5232, 0.8249], ["Ga", 0.8061, 0.3321, 0.6947], ["O", 0.0011, 0.0913, 0.555], ["O", 0.2055, 0.3965, 0.5943], ["O", 0.3967, 0.8998, 0.4413], ["O", 0.2453, 0.3561, 0.4701], ["Dy", 0.985, 0.664, 0.8545], ["O", 0.5803, 0.0541, 0.4739], ["O", 0.3582, 0.8846, 0.9825], ["O", 0.6546, 0.5127, 0.599], ["O", 0.1401, 0.5144, 0.7429], ["O", 0.9216, 0.9882, 0.7738], ["Ga", 0.2142, 0.8078, 0.8768], ["O", 0.0652, 0.5482, 0.4545]]}, "structure_after_r2scan": {"lattice_angstrom": [[11.229, 0.0, 0.0], [0.0, 11.229, 0.0], [0.0, 0.0, 33.004]], "sites_fractional": [["Ge", 0.0299, 0.0185, 0.4268], ["Ge", 0.2084, 0.2538, 0.4275], ["Ge", 0.9722, 0.4849, 0.4151], ["Ge", 0.298, 0.769, 0.4287], ["Ge", 0.5013, 0.9967, 0.4299], ["Ge", 0.7739, 0.2631, 0.4174], ["Ge", 0.5101, 0.5079, 0.417], ["Ge", 0.7077, 0.7338, 0.432], ["Ge", 0.3724, 0.1346, 0.3905], ["Ge", 0.3708, 0.6243, 0.3786], ["Ge", 0.8823, 0.1129, 0.3811], ["Ge", 0.8547, 0.6352, 0.3844], ["Si", 0.1159, 0.3766, 0.3773], ["Si", 0.1417, 0.8757, 0.388], ["Si", 0.6316, 0.3752, 0.3793], ["Si", 0.6263, 0.8817, 0.3847], ["Si", 0.2538, 0.003, 0.3435], ["Si", 0.2461, 0.4985, 0.3389], ["Si", 0.7488, 0.996, 0.3407], ["Si", 0.7497, 0.5034, 0.3391], ["Ge", 0.9983, 0.2459, 0.3378], ["Ge", 0.0035, 0.7553, 0.3443], ["Ge", 0.4972, 0.2495, 0.3418], ["Ge", 0.5046, 0.7545, 0.3403], ["Ge", 0.1264, 0.1236, 0.2977], ["Ge", 0.3736, 0.3764, 0.2977], ["Ge", 0.1264, 0.6236, 0.2977], ["Ge", 0.3736, 0.8764, 0.2977], ["Ge", 0.6264, 0.1236, 0.2977], ["Ge", 0.8736, 0.3764, 0.2977], ["Ge", 0.6264, 0.6236, 0.2977], ["Ge", 0.8736, 0.8764, 0.2977], ["Ge", 0.0014, 0.9986, 0.2542], ["Ge", 0.2486, 0.2514, 0.2542], ["Ge", 0.0014, 0.4986, 0.2542], ["Ge", 0.2486, 0.7514, 0.2542], ["Ge", 0.5014, 0.9986, 0.2542], ["Ge", 0.7486, 0.2514, 0.2542], ["Ge", 0.5014, 0.4986, 0.2542], ["Ge", 0.7486, 0.7514, 0.2542], ["Ge", 0.3736, 0.1236, 0.2117], ["Ge", 0.3736, 0.6236, 0.2117], ["Ge", 0.8736, 0.1236, 0.2117], ["Ge", 0.8736, 0.6236, 0.2117], ["Si", 0.1264, 0.3764, 0.2117], ["Si", 0.1264, 0.8764, 0.2117], ["Si", 0.6264, 0.3764, 0.2117], ["Si", 0.6264, 0.8764, 0.2117], ["Si", 0.2486, 0.9986, 0.1701], ["Si", 0.2486, 0.4986, 0.1701], ["Si", 0.7486, 0.9986, 0.1701], ["Si", 0.7486, 0.4986, 0.1701], ["Ge", 0.0014, 0.2514, 0.1701], ["Ge", 0.0014, 0.7514, 0.1701], ["Ge", 0.5014, 0.2514, 0.1701], ["Ge", 0.5014, 0.7514, 0.1701], ["Ge", 0.1264, 0.1236, 0.1276], ["Ge", 0.3736, 0.3764, 0.1276], ["Ge", 0.1264, 0.6236, 0.1276], ["Ge", 0.3736, 0.8764, 0.1276], ["Ge", 0.6264, 0.1236, 0.1276], ["Ge", 0.8736, 0.3764, 0.1276], ["Ge", 0.6264, 0.6236, 0.1276], ["Ge", 0.8736, 0.8764, 0.1276], ["Ge", 0.9968, 0.0036, 0.0831], ["Ge", 0.2502, 0.2459, 0.0857], ["Ge", 0.999, 0.502, 0.085], ["Ge", 0.2504, 0.7448, 0.0865], ["Ge", 0.5033, 0.9999, 0.0824], ["Ge", 0.748, 0.2473, 0.0801], ["Ge", 0.5077, 0.4986, 0.0813], ["Ge", 0.7478, 0.7544, 0.0826], ["Ge", 0.363, 0.1154, 0.041], ["Ge", 0.3646, 0.6152, 0.042], ["Ge", 0.8695, 0.117, 0.0336], ["Ge", 0.8409, 0.5879, 0.0411], ["Si", 0.1309, 0.3759, 0.0468], ["Si", 0.125, 0.8684, 0.0466], ["Si", 0.6293, 0.3732, 0.0343], ["Si", 0.6244, 0.8771, 0.0368], ["Si", 0.25, 0.9728, 0.0025], ["Si", 0.2626, 0.4673, 0.0014], ["Si", 0.7781, 0.9545, 0.9919], ["Si", 0.7565, 0.4178, 0.9761], ["Ge", 0.9921, 0.2801, 0.0026], ["Ge", 0.9635, 0.7508, 0.0215], ["Ge", 0.4718, 0.2602, 1.0], ["Ge", 0.4581, 0.7721, 0.0029], ["O", 0.8786, 0.3707, 0.4408], ["O", 0.9784, 0.4777, 0.8974], ["O", 0.7474, 0.974, 0.9442], ["Ga", 0.7888, 0.931, 0.8141], ["Ga", 0.3577, 0.0247, 0.8895], ["O", 0.7123, 0.3915, 0.7406], ["O", 0.0032, 0.9907, 0.6955], ["O", 0.2173, 0.1788, 0.718], ["Ga", 0.1309, 0.0793, 0.6726], ["O", 0.3509, 0.5574, 0.6181], ["Ga", 0.4431, 0.2043, 0.5648], ["Ga", 0.9335, 0.9486, 0.5204], ["O", 0.5824, 0.6696, 0.6552], ["O", 0.4966, 0.8471, 0.7159], ["Ga", 0.8819, 0.6755, 0.7608], ["O", 0.5823, 0.6355, 0.4381], ["Ga", 0.3376, 0.3144, 0.8842], ["Ga", 0.0218, 0.6758, 0.57], ["O", 0.3022, 0.1685, 0.91], ["Dy", 0.2396, 0.1445, 0.7867], ["O", 0.3335, 0.2633, 0.8299], ["O", 0.5148, 0.8366, 0.7909], ["O", 0.5687, 0.6047, 0.523], ["Ga", 0.8603, 0.1453, 0.5823], ["O", 0.9414, 0.2829, 0.5964], ["O", 0.0547, 0.1445, 0.8843], ["O", 0.8556, 0.7758, 0.8056], ["O", 0.5153, 0.8379, 0.5408], ["Ga", 0.8243, 0.876, 0.5913], ["Ga", 0.5094, 0.8144, 0.6612], ["O", 0.704, 0.0079, 0.7094], ["O", 0.2768, 0.9923, 0.6794], ["O", 0.518, 0.3346, 0.533], ["O", 0.2974, 0.6842, 0.7756], ["O", 0.3606, 0.3771, 0.7492], ["Ga", 0.5254, 0.8998, 0.8416], ["Ga", 0.5966, 0.1497, 0.8296], ["Ga", 0.1712, 0.6555, 0.732], ["O", 0.9713, 0.9413, 0.4681], ["Ga", 0.5605, 0.9711, 0.7506], ["O", 0.8846, 0.2108, 0.7127], ["O", 0.8913, 0.9697, 0.8616], ["Ga", 0.5091, 0.5446, 0.6274], ["Ga", 0.4016, 0.4897, 0.7096], ["O", 0.5255, 0.1877, 0.9554], ["Ga", 0.3668, 0.1008, 0.7058], ["O", 0.773, 0.1993, 0.5393], ["O", 0.7411, 0.2128, 0.4668], ["O", 0.4192, 0.2856, 0.6143], ["O", 0.6965, 0.1919, 0.8716], ["O", 0.1092, 0.1441, 0.4478], ["O", 0.1656, 0.675, 0.5985], ["O", 0.74, 0.7662, 0.4824], ["O", 0.046, 0.2636, 0.9511], ["Ga", 0.6729, 0.0839, 0.5149], ["O", 0.9029, 0.5394, 0.7929], ["Ga", 0.7167, 0.6074, 0.9055], ["O", 0.6915, 0.2296, 0.6524], ["O", 0.8228, 0.7279, 0.8984], ["O", 0.6798, 0.893, 0.8568], ["O", 0.1287, 0.551, 0.826], ["O", 0.6594, 0.0357, 0.7935], ["Ga", 0.2855, 0.5933, 0.8242], ["O", 0.3633, 0.8036, 0.6344], ["O", 0.566, 0.0975, 0.56], ["Ga", 0.0466, 0.4354, 0.7953], ["O", 0.7138, 0.4883, 0.8615], ["Ga", 0.3681, 0.363, 0.5058], ["Ga", 0.4243, 0.6084, 0.4964], ["Ga", 0.5349, 0.2822, 0.6543], ["O", 0.462, 0.0584, 0.8456], ["O", 0.8009, 0.0294, 0.6173], ["Ga", 0.1285, 0.5197, 0.9165], ["Ga", 0.6691, 0.0586, 0.6563], ["O", 0.3075, 0.2304, 0.5347], ["O", 0.4809, 0.6948, 0.9574], ["O", 0.179, 0.5308, 0.9688], ["Dy", 0.1223, 0.2113, 0.5647], ["O", 0.575, 0.9388, 0.6314], ["Ga", 0.44, 0.7265, 0.9069], ["Ga", 0.4308, 0.3564, 0.7976], ["O", 0.1687, 0.1864, 0.6318], ["O", 0.5632, 0.6412, 0.8845], ["O", 0.4191, 0.0663, 0.7573], ["Ga", 0.5026, 0.9523, 0.5773], ["Ga", 0.0211, 0.875, 0.7871], ["Ga", 0.5457, 0.4895, 0.8635], ["O", 0.5259, 0.5805, 0.7396], ["Ga", 0.1458, 0.1474, 0.9309], ["O", 0.7724, 0.9575, 0.5351], ["O", 0.5004, 0.143, 0.6801], ["O", 0.8843, 0.8554, 0.9909], ["O", 0.9324, 0.3326, 0.8272], ["Ga", 0.9192, 0.4219, 0.5677], ["O", 0.7703, 0.4697, 0.6711], ["Ga", 0.234, 0.5379, 0.574], ["Ga", 0.8648, 0.053, 0.7225], ["O", 0.0981, 0.6809, 0.9049], ["Ga", 0.6505, 0.7557, 0.5299], ["O", 0.3009, 0.6908, 0.4749], ["O", 0.3216, 0.6327, 0.7002], ["Dy", 0.7668, 0.3915, 0.8038], ["Ga", 0.2592, 0.6779, 0.6471], ["Ga", 0.1946, 0.3549, 0.7293], ["Ga", 0.6235, 0.4587, 0.5442], ["Ga", 0.7896, 0.8909, 0.8988], ["O", 0.5186, 0.4363, 0.6736], ["Dy", 0.9182, 0.2969, 0.8922], ["O", 0.5803, 0.2994, 0.807], ["O", 0.9189, 0.5645, 0.5936], ["O", 0.2083, 0.9505, 0.8843], ["O", 0.3585, 0.3697, 0.9837], ["O", 0.1674, 0.0329, 0.9683], ["Ga", 0.6754, 0.5369, 0.7152], ["Ga", 0.2618, 0.3244, 0.6329], ["Ga", 0.0272, 0.85, 0.6618], ["O", 0.0372, 0.7455, 0.7534], ["Ga", 0.056, 0.0011, 0.8572], ["O", 0.1295, 0.7304, 0.6803], ["Ga", 0.8371, 0.3063, 0.5002], ["O", 0.9986, 0.3412, 0.5196], ["Ga", 0.6166, 0.2521, 0.9159], ["O", 0.0923, 0.5558, 0.5382], ["O", 0.3324, 0.5097, 0.5305], ["O", 0.894, 0.4039, 0.9917], ["Ga", 0.2782, 0.9433, 0.625], ["O", 0.7525, 0.3163, 0.9394], ["O", 0.4998, 0.3572, 0.8927], ["O", 0.8901, 0.7967, 0.6386], ["O", 0.2659, 0.401, 0.6808], ["O", 0.2507, 0.4444, 0.8904], ["O", 0.1142, 0.0101, 0.8038], ["O", 0.7263, 0.7484, 0.58], ["O", 0.721, 0.5425, 0.9551], ["O", 0.115, 0.9471, 0.6274], ["O", 0.4502, 0.8859, 0.8931], ["O", 0.0664, 0.814, 0.8398], ["O", 0.1279, 0.3005, 0.7778], ["Dy", 0.7758, 0.631, 0.6333], ["O", 0.9594, 0.8216, 0.5568], ["O", 0.3222, 0.7013, 0.8667], ["O", 0.7755, 0.6664, 0.7207], ["Ga", 0.1005, 0.4567, 0.4941], ["O", 0.4455, 0.4616, 0.4641], ["O", 0.7848, 0.4377, 0.5305], ["Ga", 0.4485, 0.7245, 0.7528], ["O", 0.3582, 0.027, 0.5873], ["O", 0.4294, 0.5043, 0.8238], ["Ga", 0.7814, 0.3188, 0.6929], ["O", 0.9887, 0.0741, 0.5525], ["O", 0.1815, 0.3894, 0.5902], ["O", 0.3957, 0.8854, 0.4428], ["O", 0.2225, 0.3545, 0.472], ["Dy", 0.96, 0.6451, 0.8549], ["O", 0.5655, 0.0457, 0.4748], ["O", 0.3508, 0.8828, 0.9839], ["O", 0.6343, 0.495, 0.598], ["O", 0.1143, 0.5012, 0.7414], ["O", 0.8936, 0.9797, 0.7721], ["Ga", 0.186, 0.788, 0.8778], ["O", 0.0466, 0.553, 0.4552]]}, "definitions": "The barrier for holes is the channel's valence edge less the insulator's, and that for electrons is the insulator's conduction edge less the channel's. By our own rule, the glass's valence edge passes over one filled level for every 20 anions, which in oxides usually puts it 0.2 to 0.7 eV under the highest, and with nitrogen can put it further. Its conduction edge passes over up to as many empty levels that are spread over fewer than ten atoms.", "run_times": ["r²SCAN and HSE06 on the channel's crystal in our DFT code (8 atoms): 227 s on 16 vCPUs (AMD EPYC).", "melt, quench and vibrations of the glass with PET-MAD, 6 runs (120 atoms): 1,575 to 2,671 s each on 4 vCPUs (AMD EPYC, Intel Xeon).", "r²SCAN relaxation of the glass in our DFT code, 6 runs (120 atoms): 193 to 624 s each on 16 vCPUs (AMD EPYC, Intel Xeon).", "levels of the glass in our DFT code, once with HSE06 and twice with dielectric-dependent PBE0, 6 runs (120 atoms): 369 to 720 s each on 16 vCPUs (AMD EPYC).", "melt and quench of the insulator on the channel with PET-MAD, 10 runs (249 atoms): 960 to 1,653 s each on 16 vCPUs (AMD EPYC, Intel Xeon).", "r²SCAN relaxation of the stack in our DFT code, 10 runs (249 atoms): 240 to 558 s each on 16 vCPUs (AMD EPYC, Intel Xeon)."]}